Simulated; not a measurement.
{"formula": "EuMnO3", "space_group": "Pnma", "property": "relaxed structure and ground state", "method": {"name": "rVV10", "program": "VASP 6.6.1", "in_general": "The crystal is relaxed with density functional theory in VASP, a plane-wave PAW code, using rVV10, a nonlocal van der Waals functional, with spin. DFT starts from a learned potential's guess (PET-MAD or PET-OMat) where that lies near the starting structure, and from the starting structure too where the guess goes far. A few collinear magnetic orders are tried wherever a moment survives, and the relaxation keeps the starting symmetry unless such an order lowers it. All this is at 0 K, for perfectly ordered crystals, without zero-point energy, spin–orbit coupling or a Hubbard U. VASP gives the energies, forces and stresses, and our own optimiser moves the atoms and the cell, with the stress corrected for the finite cutoff.", "caveats": ["This functional's exchange is a GGA's, which makes a magnetic insulator's gap far too narrow, or closes it. In our test rev-vdW-DF2 gave NiCl₂ 1.0 eV, where HSE06 gave 4.2.", "The ground state's runs didn't search the filling of the open d or f shell, so a state of lower energy, perhaps with a gap, may have been missed."]}, "notes": ["Eu's 4f electrons are in the valence. Functionals often place such levels poorly, and we haven't tested rVV10 on them.", "This functional's exchange is a GGA's, which makes a magnetic insulator's gap far too narrow, or closes it. In our test rev-vdW-DF2 gave NiCl₂ 1.0 eV, where HSE06 gave 4.2."], "caution": "Some of these results are doubtful; see the notes after them.", "values": {"volume_Å3_per_atom": 11.49, "density_g_per_cm3": 7.36, "formation_energy_eV_per_atom": -2.651, "band_gap_eV": 0.0, "magnetic_order": "ferrimagnetic", "net_spin_moment_μB_per_formula_unit": 3.06, "largest_atomic_spin_moment_μB": 6.25}, "structure": {"cell": {"a": 5.478, "b": 7.704, "c": 5.448}, "sites": [["Eu", "4c", 0.0365, 0.25, 0.4939], ["Mn", "4a", 0, 0, 0], ["O", "4c", 0.4894, 0.25, 0.5668], ["O", "8d", 0.2139, 0.535, 0.7137]], "relaxed_in": "rVV10", "starting_structure": "a measured one from the Crystallography Open Database", "before_relaxation": {"space_group": "Pnma", "cell": {"a": 5.866, "b": 7.448, "c": 5.34}, "sites": [["Eu", "4c", 0.0759, 0.25, 0.4841], ["Mn", "4a", 0, 0, 0], ["O", "4c", 0.47, 0.25, 0.6], ["O", "8d", 0.1746, 0.5487, 0.7065]]}}, "measured": ["Measured at an unlisted temperature: a = 5.866 Å, b = 7.448 Å and c = 5.340 Å (Mori et al., Materials Letters 54, 238, 2002; COD 1531803). The relaxed volume is 1.4% smaller. In the measured cell, the relaxed fractional coordinates put every atom within 0.26 Å of its measured place. One Eu atom's 8 nearest O in the measured crystal lie at a mean of 2.46 Å, and in the relaxed one the same atoms lie at a mean of 2.55 Å. Either the calculation or the measurement may be at fault, since published coordinates are often much less sure than the cell."], "notes_on_the_results": {"notes": ["Relaxed EuMnO₃: space group Pnma, 20 atoms in the primitive cell, 11.49 Å³ per atom, 7.36 g/cm³", "Neighbours: Eu has 10 O (8 at 2.41 to 2.68 and 2 at 3.02 to 3.07 Å) [2 more O at 3.24 Å]. Mn has 6 O (2 at 1.96 and 4 at 1.97 Å) [MnO₆ octahedron]. O1 has 2 Mn at 1.96 Å (158° apart) and 4 Eu (2 at 2.41 to 2.51 and 2 at 3.02 to 3.07 Å). O2 has 2 Mn at 1.97 Å (157° apart) and 3 Eu (1 at 2.43, 1 at 2.63 and 1 at 2.68 Å). The shortest Eu–Mn distance is 3.19 Å, Eu–Eu 3.82 Å and Mn–Mn 3.85 Å.", "DFT ends in this structure both from the starting structure and from a learned potential's guess.", "Formation energy: −2.651 eV per atom, from bcc Eu (space group Im-3m, antiferromagnetic in rVV10), antiferromagnetic γ-Mn (space group I4/mmm, not its usual form) and O₂ molecules.", "A moment of about 6 μB marks Eu as trivalent, or nearly so. The real trivalent ion has no moment in its ground state, since its orbital moment, which is left out here, cancels its spin. Functionals also tend to put its one empty majority-spin 4f level too low, which can make a gap far too narrow.", "Magnetism: ferrimagnetic, with a net moment of 3.06 μB per formula unit (μ₀M = 0.622 T). Spins are opposed in all of the Eu–Mn pairs at 3.19 Å and in all at 3.31 Å. The pairs of Mn spins that O bridges at over 140° are Mn–O–Mn at 3.86 Å (157 to 158°). The moments within atomic spheres, whose radii are about 0.4 of each atom's shortest bond and so grow with it, are Eu 6.25, Mn −2.74, O1 −0.08, O2 −0.08 μB.", "This is the lowest state found from 28 collinear starts (14 more did not converge). On the structure relaxed from parallel spins, rougher runs with fewer k-points give the states these energies in meV per Eu or Mn atom, by the share of pairs that are opposed: this order (none of Mn–Mn at 3.87 Å, none at 3.88 Å, none of Eu–Eu at 3.83 Å, none at 3.91 Å and all of Eu–Mn at 3.21 Å), −28; none of Mn–Mn at 3.87 Å, none at 3.88 Å, all of Eu–Eu at 3.83 Å, all at 3.91 Å and half of Eu–Mn at 3.21 Å, −11.2; none of Mn–Mn at 3.87 Å, none at 3.88 Å, all of Eu–Eu at 3.83 Å, half at 3.91 Å and half of Eu–Mn at 3.21 Å, −9.1; parallel, 0; all of Mn–Mn at 3.87 Å, all at 3.88 Å, none of Eu–Eu at 3.83 Å, none at 3.91 Å and half of Eu–Mn at 3.21 Å, +25. With each relaxed and with the full k-points, this state lies 29 meV per Eu or Mn atom below parallel spins. The list leaves out further states, from −8.9 up.", "Band gap (rVV10): none, so it is a metal. The density of states at the Fermi level, averaged over about 0.1 eV, is 1.32 per eV per atom. Its spin polarisation is 73%, in favour of the majority spin."], "on_the_method": {"caveats": ["A moment of about 6 μB marks Eu as trivalent, or nearly so. The real trivalent ion has no moment in its ground state, since its orbital moment, which is left out here, cancels its spin. Functionals also tend to put its one empty majority-spin 4f level too low, which can make a gap far too narrow."]}}, "run_times": {"this_calculation": ["VASP, rVV10 single point, 32 runs (20 atoms, spin-polarised): from 4.2 min (24 k-points, light settings) to 1.8 h (72 k-points, light settings) on 32 vCPUs, summing to 11 h.", "The learned potential PET-OMat, finite-difference Hessian to precondition DFT's relaxation, 7 runs (20 atoms): 9 to 14 s each on 4 vCPUs, summing to 84 s.", "VASP, rVV10 relaxation, 7 runs (20 atoms, spin-polarised): from 11 min (36 k-points, 3 steps) to 72 min (96 k-points, 9 steps) on 32 vCPUs, summing to 3.7 h.", "VASP, rVV10 single point, with its SCF unconverged, 28 runs (spin-polarised, light settings): from 54 min (20 atoms, 72 k-points) to 3.1 h (40 atoms, 32 k-points) on 32 vCPUs, summing to 47 h.", "VASP, check of an input that wasn't run, unfinished, 14 runs: 1 to 3 s each on 32 vCPUs, summing to 27 s.", "VASP, rVV10 single point with band energies (20 atoms, 200 k-points, bands at 116 k-points, spin-polarised): 33 min on 32 vCPUs (AMD EPYC).", "Together these used 2009 vCPU-hours."]}}